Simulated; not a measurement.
{"formula": "Ag2O", "space_group": "Pn-3m", "property": "point defect", "of": {"defect": "O vacancy"}, "method": {"name": "HSE06 supercell at one k-point, with the atoms held where r²SCAN left them after a search in PBEsol, and corrected for its size", "program": "VASP 6.6.1, with our DFT code for the band gap and the permittivities, and pydefect 0.10.1 for the correction", "known_error": "Seven anion vacancies' levels were 0.5 eV from measured ones on average."}, "notes": ["VASP then ran HSE06 on one of the defect's structures and on the perfect cell, with the atoms held. Those are the states that were stable in r²SCAN or might become so, and the hybrid hasn't tested any other charge. The valence-band top is the perfect cell's highest level, moved by r²SCAN's step from its k-point to the true top, and the gap of 1.1 eV is HSE06's by our DFT code.", "The remaining notes are on the crystal's structure and ground state.", "r²SCAN puts Cu's and Ag's filled d levels too high, so such a compound's gap is typically 0.8 to 1.5 eV too narrow, and can close."], "caution": "Some of these results are doubtful; see the notes after them.", "values": {"host_band_gap_eV": 1.14, "stable_charges": [0], "further_charges_may_be_stable": true, "transition_levels": []}, "structure": {"origin_choice": 2, "cell": {"a": 4.757}, "sites": [["Ag", "4b", 0, 0, 0], ["O", "2a", 0.25, 0.25, 0.25]], "relaxed_in": "r²SCAN", "starting_structure": "a measured one from the Crystallography Open Database"}, "ground_state": {"method": "r²SCAN", "program": "our DFT code", "energy_above_hull_meV_per_atom": 0, "magnetic_order": "none"}, "notes_on_the_results": {"notes": ["Charges from +2 to 0 were calculated, in a supercell of 48 atoms whose images lie 9.5 Å apart. There, at one mean-value k-point, away from Γ, VASP relaxed six defect structures with PBEsol, and then, with r²SCAN, the best at each charge that the defect held. A relaxation stops, often at its first step in the second functional, once it is predicted to gain under 4 meV more in the first or 8 meV in the second, and that gain is counted. One that runs out of steps may have up to 50 meV left. The size correction (after Kumagai and Oba) uses a static permittivity of 6.9, from our DFT code's perturbation theory with r²SCAN. That functional gives this crystal a direct gap of only 0.24 eV, so the permittivity is a rough one, from a coarse k-mesh that avoids the points of high symmetry.", "The defect is neutral at every Fermi level, with no level found in the gap. No positive state was found to be stable in the gap. No negative state was found to be stable in the gap.", "Counting from the valence-band top, the study from r²SCAN's energies, in the same gap, has no level in the gap.", "At a charge of 0, its 4 nearest Ag (at first 2.06 Å away) move about 0.35 Å inwards.", "No run was made at a negative charge, since the search stops where PBEsol shows no level of the defect's own for more electrons, so such a state isn't ruled out."]}, "run_times": {"this_property": ["Our DFT code, r²SCAN single point (6 atoms, 5×5×5 k-mesh): 7 s on 4 vCPUs (Intel Xeon).", "Our DFT code, HSE06 single point (6 atoms, 128 k-points): 10 s on 16 vCPUs (AMD EPYC).", "Our DFT code, r²SCAN single point with band energies (6 atoms, 256 k-points, bands at 4 k-points): 9 s on 4 vCPUs (Intel Xeon).", "Our DFT code, r²SCAN DFPT permittivity and Born charges with their ground state (6 atoms, 5×5×5 k-mesh): 2.3 min on 4 vCPUs (Intel Xeon).", "Our DFT code, r²SCAN DFPT Γ-point phonons with their ground state (6 atoms, 5×5×5 k-mesh): 10 min on 4 vCPUs (Intel Xeon).", "pydefect, finite-size charge corrections, 3 runs: 2 to 3 s each on 4 vCPUs (AMD EPYC), summing to 7 s.", "Its runs, timed or not, include those on the perfect crystal, and the semilocal search for the defect's structures."]}}